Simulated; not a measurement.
{"formula": "Cr2AlC", "space_group": "P6_3/mmc", "property": "sound speeds, the Debye temperature, and rough estimates of the thermal conductivity", "method": {"name": "Christoffel's equation for sound, starting from the crystal as relaxed in AM05", "program": "VASP 6.6.1", "run_in": "AM05", "by_quantity": ["Debye temperature, longitudinal speed of sound, transverse speed of sound: AM05, from the elastic constants"], "in_general": "The elastic constants, from strained cells in the ground state's own method, give the speeds and the Debye temperature. Cahill's model gives the conductivity of a glass, and Slack's formula a rough one for the crystal, with no scattering calculated and the anharmonicity guessed from Poisson's ratio. In our test on 51 measured crystals, with r²SCAN's elastic constants, Slack's was typically off by a factor of 2.6, either way. The ground state's own program gives the stresses. Our own scripts fit the elastic constants to them, and apply the published formulas."}, "values": {"longitudinal_sound_speed_of_a_polycrystal_in_km/s": 8.54, "shear_sound_speed_of_a_polycrystal_in_km/s": 5.18, "Debye_mean_of_the_sound_speeds_in_km/s": 5.72, "highest_sound_speed_in_any_direction_in_km/s": 8.58, "lowest_sound_speed_in_any_direction_in_km/s": 5.0, "acoustic_impedance_of_a_polycrystal_in_MRayl": 47.2, "Debye_temperature_from_the_elastic_constants_in_K": 772, "least_lattice_thermal_conductivity_at_300_K_by_Cahill's_model_in_W/(m_K)": 1.54, "lattice_thermal_conductivity_at_300_K_by_Slack's_formula_in_W/(m_K)": null}, "structure": {"cell": {"a": 2.806, "c": 12.611}, "sites": [["Cr", "4f", "1/3", "2/3", 0.5844], ["Al", "2c", "1/3", "2/3", 0.25], ["C", "2a", 0, 0, 0]], "relaxed_in": "AM05", "starting_structure": "a calculated one from the Materials Project"}, "notes_on_the_results": {"notes": ["Sound, from the elastic constants by VASP's AM05: in a polycrystal 8.54 km/s lengthwise and 5.18 in shear, from a bulk modulus of 205 GPa, a shear modulus of 148 GPa and a density of 5.52 g/cm³. Its acoustic impedance is 47.2 MRayl.", "The three waves' speeds in km/s are 8.52, 5.29 and 5.21 along a; 8.38, 5.21 and 5.21 along c. Over all directions they range from 5.00 to 8.58.", "Debye temperature: 772 K, from a mean speed of 5.72 km/s, which is over the single crystal's directions and weights the slowest waves most.", "Cahill's model gives 1.54 W/(m K) at 300 K for the conductivity that its lattice would have as a glass, which is roughly the least that it could have.", "In AM05 it is a metal, whose electrons carry and scatter heat, so Slack's estimate is left out."]}, "run_times": {"this_calculation": ["The learned potential PET-OMat, finite-difference Hessian to precondition DFT's relaxation, 4 runs (8 atoms): 8 to 10 s each on 4 vCPUs (Intel Xeon), summing to 37 s.", "VASP, AM05 relaxation in a fixed cell for the elastic constants, 4 runs (8 atoms, 3,456 k-points, 3 steps): 6.2 to 48 min each on 16 vCPUs, summing to 81 min.", "Together these used 22 vCPU-hours."]}}